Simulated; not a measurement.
{"formula": "Cs2MgTiS4", "space_group": "Fddd", "property": "relaxed structure and formation energy", "method": {"name": "r²SCAN+rVV10", "program": "dft"}, "notes": ["A learned potential took the relaxation's first steps, and DFT finished it. No distortion of lower symmetry was looked for, except any that an order of spins or orbitals brings, so the crystal may be unstable against one.", "The hull is built from a list of measured and predicted phases of these elements, in the same method. Most of those were relaxed by a learned potential and then loosely by DFT, which in a few left the potential's cell as it was.", "In our tests the cohesive energies of 22 transition metals missed by 0.4 eV per atom on average, and a compound carries its elements' errors in proportion.", "Our list of phases has no other structure of this formula, so none was compared.", "The gap in r²SCAN+rVV10 is typically 20 to 30% too narrow, by our tests."], "structure": {"origin_choice": 2, "cell": {"a": 5.964, "b": 13.817, "c": 24.51}, "sites": [["Cs", "16g", 0.125, 0.125, 0.3008], ["Mg", "8a", 0.125, 0.125, 0.125], ["Ti", "8b", 0.125, 0.125, 0.625], ["S", "32h", 0.1051, 0.2808, 0.8239]], "relaxed_in": "r²SCAN+rVV10", "before_relaxation": {"source": "a calculated one from the Alexandria database", "space_group": "Fddd", "origin_choice": 2, "cell": {"a": 6.005, "b": 14.362, "c": 25.32}, "sites": [["Cs", "16g", 0.125, 0.125, 0.3014], ["Mg", "8a", 0.125, 0.125, 0.125], ["Ti", "8b", 0.125, 0.125, 0.625], ["S", "32h", 0.1042, 0.2835, 0.8252]]}}, "values": {"formation_energy_eV_per_atom": -1.617, "energy_above_hull_meV_per_atom": 53, "cohesive_energy_eV_per_atom": 4.19, "band_gap_eV": 2.5, "gap_is_direct": true, "least_direct_gap_eV": 2.5, "density_g_per_cm3": 3.07, "volume_Å3_per_atom": 31.56, "magnetic_order": "none", "dimensions_of_bonding": 3, "is_polar": false, "nearest_neighbours_Å": {"Ti–S": 2.27, "Mg–S": 2.42, "Cs–S": 3.63}, "neighbours": {"Cs": "8 S at 3.63 to 3.82 Å", "Mg": "4 S at 2.42 Å [MgS₄ tetrahedron, angles 97 to 118°]", "Ti": "4 S at 2.27 Å [TiS₄ tetrahedron, angles 106 to 113°]", "S": "1 Ti at 2.27 Å, 1 Mg at 2.42 Å and 4 Cs at 3.63 to 3.82 Å"}, "shortest_distances_of_other_pairs_Å": {"Mg–Ti": 2.98}, "lowest_mixture_of_other_formulas": [{"formula": "Cs2TiS3", "space_group": "Cmcm", "share_of_atoms": 0.75, "formation_energy_eV_per_atom": -1.66, "structure_is_from": "the Materials Project"}, {"formula": "MgS", "space_group": "Fm-3m", "share_of_atoms": 0.25, "formation_energy_eV_per_atom": -1.699, "structure_is_from": "the Materials Project"}], "energy_above_that_mixture_meV_per_atom": 53}, "notes_on_the_results": {"notes": ["Through its 4 S, Mg shares edges with 2 Ti. Through its 4 S, Ti shares edges with 2 Mg. That count leaves out Cs.", "The formation energy is relative to bcc Cs, hcp Mg, ω-Ti (lower in r²SCAN+rVV10 than its usual form) and orthorhombic S₈.", "No moments survive from a start with parallel spins.", "The band gap is direct, at Γ."], "on_the_method": {"known_error": "On compounds with a large volume per atom in our tests, it missed measured formation enthalpies by 0.06 eV per atom and volumes by 1.7% on average. Its competing phases and elements may have used any of our builds. Put on one zero, their energies agreed within 0.13 meV per atom in nine of ten, but about one magnetic run in fifty ended in another state."}}, "run_times": {"relaxation_and_ground_state": ["The learned potential PET-MAD, first guess at the structure, which DFT may not use (16 atoms): 13 s on 4 vCPUs (AMD EPYC).", "r²SCAN+rVV10 single point (16 atoms, 20 k-points, spin-polarised): 40 s on 4 vCPUs (Intel Xeon).", "r²SCAN+rVV10 single point (16 atoms, 80 k-points): 22 s on 16 vCPUs (AMD EPYC).", "r²SCAN+rVV10 relaxation (16 atoms, 20 k-points, 6 steps): 8 s on 16 vCPUs (AMD EPYC).", "r²SCAN+rVV10 single point with band energies (16 atoms, 20 k-points, bands at 45 k-points): 8 s on 16 vCPUs (AMD EPYC).", "r²SCAN+rVV10 single point with band energies (16 atoms, 20 k-points, bands at 4 k-points): 20 s on 4 vCPUs (Intel Xeon).", "Together these used 15 vCPU-minutes."]}}